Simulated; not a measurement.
{"property": "adsorption energy", "adsorbate": "NH", "adsorbate_name": "imidogen", "adsorbate_formula": "HN", "surface": "bare W(110)", "series": ["Adsorption of NHx on bare W(110), changing the number of H", "Adsorption of NH on the close-packed faces of bare metals, changing the metal", "Adsorption of NH on the metals, nitrides and oxides that meet in selective deposition, changing the surface"], "definition": "The energy of the slab with one adsorbate, less those of the relaxed clean slab and the free adsorbate, so that a negative one means binding. It has no zero-point, thermal or spin–orbit term.", "method": "Plane-wave PAW DFT, with a dipole correction and Gaussian smearing of 0.2 eV, extrapolated to none. r²SCAN+rVV10 relaxed the slabs at a cutoff of 570 eV with a Γ-centred 3×3 mesh. rev-vdW-DF2, vdW-DF2 and RPBE each relaxed the lowest structure and its references again, with no search of its own (so a looser form may be lower in it) and with the slab scaled to its own lattice, at 510 eV (570 for vdW-DF2). The free adsorbate is in a box, at Γ with 0.01 eV of smearing. The DFT code's cutoffs are the middle of a smooth edge, and its single points have its search for lower electronic states. The slab's runs have no spin, and that with the adsorbate was tested for a magnetic state.", "slab": "The slab was cut from the bulk crystal, with 4 atomic layers. The lowest 2 are held at the bulk's places. Its cell has 64 W, and one adsorbate on one side, which is 0.88 per nm².", "search": "The learned potential PET-MAD with D3 and another learned potential proposed poses from 208 starts and 24 further moves. DFT took a few steps in 10 trials, and went on to relax 3. The search was for the whole molecule, and didn't look for its reactions, whose products may lie much lower. Starts were put in contact, so a barrier may lie between the gas and a structure here.", "known_errors": "Against 21 measured energies of atoms, CH₃, CO and NO on late transition metals, most at a higher coverage than ours, r²SCAN+rVV10 failed our check. It missed them by 0.55 eV on average (23% of their mean), always binding too strongly, and changes between like cases by 0.14 eV (38%). The other methods' errors in the energies were 20% in rev-vdW-DF2, 8% in vdW-DF2 and 8% in RPBE. For CO and NO alone r²SCAN+rVV10's error was 51%, and it put CO on another site on 4 of 5 metals where it is measured on top. Against the RPA on its own structures, on Cu, Ru, Mo and TiN, r²SCAN+rVV10 bound molecules more strongly by 0.42 eV on average (44%, in 38 cases), and atoms and radicals by 0.45 eV (12%, in 17). rev-vdW-DF2 did so by 21% and 13%. In 70 random cases, two searches that were at least as thorough as this one differed by over 0.05 eV in five (by up to 1.2 eV, or about 50%), and in a sixth only one of them found a minimum with the molecule whole. So a lower structure is missed in a few per cent or more. In 25 cases, 1.3 to 2 times the area moved the energy by 0.02 eV on average (1%), and 0.19 at most. On ten metallic faces two more held layers moved CO's and O's energies by 0.06 eV on average (2%), and by 0.13 at most.", "adsorption_energy_eV": {"r²SCAN+rVV10": -6.17, "rev-vdW-DF2": -6.18, "vdW-DF2": -5.49, "RPBE": -5.55}, "agreement": "The 4 functionals agree on the sign. They span 0.69 eV, or 11% of r²SCAN+rVV10's value.", "in_r²SCAN+rVV10": {"geometry": {"about": "A bond here is a distance within 0.4 Å of the sum of two covalent radii, or 0.3 Å with H.", "binding": "Its N is bonded to 3 W of the surface, in a hollow with no atom of the next layer beneath it.", "bonds_to_the_surface": {"adsorbate N to surface W": {"ang": [2.09, 2.09, 2.15], "bond_index_ICOBI": [0.59, 0.59, 0.51]}}, "height_of_its_lowest_N_over_the_outermost_W_ang": 1.27, "its_most_changed_bonds_free_and_adsorbed_ang": {"N–H": [[1.04, 1.017]]}, "largest_move_in_the_slab_but_for_H_ang": {"W": 0.07}, "shortest_distance_to_its_periodic_images_ang": 10.95}, "parts_of_the_energy_eV": {"straining_the_slab": 0.11, "straining_the_adsorbate": 0.02, "joining_the_two_in_those_shapes": -6.3}, "rVV10's_term_within_the_whole_eV": -0.16, "bader_charges_e": {"net_on_the_adsorbate's_atoms": -1.02, "at_its_closest_bonds_before_and_after": {"adsorbate N": [-0.32, -1.44], "surface W": [-0.06, 0.27]}}, "dipole_of_the_free_adsorbate_debye": 1.52, "work_function_clean_and_covered_eV": [4.99, 4.69], "d_band_centre_of_the_clean_site_from_the_fermi_level_eV": {"W": 0.0}, "moments_muB": {"free_adsorbate": 2.0, "clean_slab": 0.0, "slab_with_the_adsorbate": 0.0, "of_which_on_the_adsorbate_by_hirshfeld": 0.0}, "vibrations": {"about": "Harmonic and unscaled. The slab is fixed. Modes against the surface are rough, and those under 100 cm⁻¹ aren't listed.", "free_per_cm": [3262], "adsorbed_per_cm": [3483, 745, 695, 556, 408, 235], "change_of_zero_point_energy_on_adsorption_eV": 0.18}, "other_relaxed_structures": [{"binding": "Its N is bonded to 4 W of the surface.", "closest_bonds": ["adsorbate N to surface W, 2.06 Å", "adsorbate N to surface W, 2.06 Å"], "energy_from_the_same_zero_eV": -6.16}], "structure": {"about": "In Å, from the slab's nearest atom, with z along the outward normal.", "cell_ang": [[10.951, 0.0, 0.0], [-3.65, 10.325, 0.0], [0.0, 0.0, 24.0]], "adsorbate": ["N -0.51 -1.61 1.23", "H -0.55 -1.58 2.24"], "nearest_atoms_of_the_slab": ["W 0.00 0.00 0.00", "W -1.86 -2.63 0.00", "W 0.92 -2.62 0.00", "W -2.80 0.01 -0.03", "W -0.92 -1.32 -2.20", "W 2.73 -0.03 -0.06", "W -0.93 -5.20 -0.06", "W -0.02 -3.90 -2.20", "W 1.81 -1.32 -2.20", "W -4.57 -2.61 -0.04"]}}, "as_the_other_functionals_relaxed_it": {"rev-vdW-DF2": {"lattice_longer_by_percent": 0.3, "bond_from_its_N_to_W_ang": 2.11}, "vdW-DF2": {"lattice_longer_by_percent": 2.7, "bond_from_its_N_to_W_ang": 2.14}, "RPBE": {"lattice_longer_by_percent": 1.1, "bond_from_its_N_to_W_ang": 2.12}}, "orbital_levels_from_the_vacuum_eV": {"about": "An empty level within 1.2 eV of the vacuum is left out.", "r²SCAN+rVV10": {"free_adsorbate": {"highest_filled": -8.48, "lowest_empty": -3.37}}}, "runs_below": "They are those on the slab with its adsorbate, and any that ran out of memory. The references' had like inputs, and are left out with their warnings. The first steps were stopped after six on purpose, which the DFT code can call a failure.", "run_times": ["relaxations with a learned potential, and not DFT (66 atoms): 11 s on one shared H100.", "search for poses with the learned potential PET-MAD-S 1.6.0 and D3 (66 atoms): 178 s on 16 vCPUs (Intel Xeon).", "r²SCAN+rVV10 first steps from several poses in the DFT code, 3 runs (66 atoms): 438 to 1,114 s each on 8 vCPUs (AMD EPYC).", "r²SCAN+rVV10 relaxation (66 atoms): 389 s on 8 vCPUs (Intel Xeon).", "r²SCAN+rVV10 forces at displaced structures, for vibrations, in the DFT code (66 atoms): 1,122 s on 8 vCPUs (AMD EPYC).", "r²SCAN+rVV10 single point (66 atoms): 599 s on 16 vCPUs (AMD EPYC).", "r²SCAN+rVV10 single point (66 atoms): 227 s on 8 vCPUs (AMD EPYC).", "rev-vdW-DF2 relaxation (66 atoms): 195 s on 8 vCPUs (AMD EPYC).", "rev-vdW-DF2 single point (66 atoms): 116 s on 8 vCPUs (AMD EPYC).", "vdW-DF2 relaxation (66 atoms): 295 s on 8 vCPUs (AMD EPYC).", "vdW-DF2 single point (66 atoms): 109 s on 8 vCPUs (AMD EPYC).", "RPBE relaxation (66 atoms): 170 s on 8 vCPUs (AMD EPYC).", "RPBE single point (66 atoms): 67 s on 8 vCPUs (AMD EPYC)."]}